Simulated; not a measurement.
{"formula": "Ce4ThO10", "space_group": "I4/m", "property": "effective masses", "method": {"name": "r²SCAN without spin–orbit coupling or phonons, as the bare bands' conductivity masses, averaged over each edge's carriers at 300 K", "program": "The DFT code and BoltzTraP2 26.3.1"}, "notes": ["A carrier's mass is the harmonic mean over directions.", "The distance to the next band is the least at one k-point, among the states within 0.1 eV of the edge.", "In reality an actinide's 5f bands are much changed by spin–orbit coupling and by correlation, which are left out, so the figures for any edge that is made of them are only a rough guide.", "Coordinates of k are in the reciprocal axes of the conventional cell.", "The remaining notes are on the crystal's structure and ground state.", "The gap in r²SCAN is typically 20 to 30% too narrow, by our tests.", "With spin–orbit coupling a gap in r²SCAN is usually too narrow, so it needn't be nearer the real one than the gap without."], "caution": "Some of these results are doubtful; see the notes after them.", "structure": {"cell": {"a": 8.652, "c": 5.472}, "sites": [["Ce", "8h", 0.1987, 0.4005, 0], ["Th", "2a", 0, 0, 0], ["O", "4d", 0, 0.5, 0.25], ["O", "16i", 0.1004, 0.2027, 0.2527]], "relaxed_in": "r²SCAN", "starting_structure": "a calculated one from the Alexandria database"}, "values": {"electron_mass_mₑ": 18, "electron_masses_by_direction_mₑ": {"in the ab plane": 17, "along c": 21}, "electron_density_of_states_mass_mₑ": 38, "effective_density_of_conduction_states_at_300_K_per_cm3": 5.8e+21, "conduction_bottom_at": "zone-boundary point k = (0.5, 0.5, 0)", "distance_to_the_next_conduction_band_eV": 0.0, "hole_mass_mₑ": 1.7, "hole_masses_by_direction_mₑ": {"in the ab plane": 1.9, "along c": 1.4}, "hole_density_of_states_mass_mₑ": 7.4, "effective_density_of_valence_states_at_300_K_per_cm3": 5e+20, "valence_top_at": "near k = (0.06, 0.46, 0)", "distance_to_the_next_valence_band_eV": 0.0}, "ground_state": {"method": "r²SCAN", "program": "dft", "energy_above_hull_meV_per_atom": 5, "magnetic_order": "none"}, "notes_on_the_results": {"notes": ["The conduction band comes within 0.02 eV of its bottom at a point near k = (0.25, 0.17, 0.5) too.", "The valence band comes within 0.02 eV of its top at a point near k = (0.25, 0.17, 0.5) too.", "The conduction band may be cerium's 4f, which r²SCAN misplaces."], "on_the_method": {"known_error": "We have no test on bands as narrow as its electrons', whose masses depend strongly on the functional, and whose real carriers often hop as small polarons."}}, "run_times": {"this_property": ["r²SCAN single point with band energies, 2 runs (15 atoms, 45 k-points): 6 s (bands at 2 k-points) and 12 s (bands at 42 k-points) on 4 vCPUs (Intel Xeon).", "r²SCAN single point with band energies, 5 runs (15 atoms, 45 k-points): from 14 s (bands at 272 k-points) to 22 s (bands at 320 k-points) on 16 vCPUs (Intel Xeon), summing to 90 s.", "BoltzTraP2, band interpolation and Boltzmann transport (15 atoms, 27 bands, 801 irreducible k-points): 41 s on 4 vCPUs (Intel Xeon).", "Together these used 28 vCPU-minutes."]}}